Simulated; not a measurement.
{"formula": "BaSi2O5", "space_group": "Pnma", "property": "point defect", "of": {"defect": "P on Si's site"}, "method": {"name": "r²SCAN supercell at one k-point, searched from several starting structures in PBEsol, corrected for its size, and set against HSE06's band edges", "program": "VASP 6.6.1, with our DFT code for the band edges and the permittivity, and pydefect 0.10.1 for the correction", "known_error": "Twenty donors' levels were 0.15 eV from measured ones on average, but the seven deeper than 0.1 eV were 0.4 off and the worst 1.4; formation energies were 0.5 eV off for Schottky and Frenkel pairs, nearly all in halides, and a like calculation of neutral oxygen vacancies was 0.8 eV off."}, "notes": ["Charges from +1 to −1 were calculated, in a supercell of 128 atoms whose images lie 12.0 Å apart. There, at one mean-value k-point, away from Γ, VASP relaxed ten defect structures with PBEsol, and then, with r²SCAN, the best at each charge that the defect held. A relaxation stops, often at its first step in the second functional, once it is predicted to gain under 4 meV more in the first or 8 meV in the second, and that gain is counted. One that runs out of steps may have up to 50 meV left. The size correction (after Kumagai and Oba) uses a static permittivity of 6.4 to 8.4 by axis.", "The remaining notes are on the crystal's structure and ground state.", "The gap in r²SCAN is typically 20 to 30% too narrow, by our tests."], "caution": "Some of these results are doubtful; see the notes after them.", "structure": {"cell": {"a": 13.56, "b": 7.699, "c": 4.632}, "sites": [["Ba", "4c", 0.0437, 0.25, 0.2155], ["Si", "8d", 0.1834, 0.5481, 0.6378], ["O", "4c", 0.3383, 0.25, 0.0446], ["O", "8d", 0.0865, 0.0374, 0.7618], ["O", "8d", 0.219, 0.0541, 0.3458]], "relaxed_in": "r²SCAN", "starting_structure": "a measured one from the Crystallography Open Database"}, "values": {"host_band_gap_eV": 6.6, "stable_charges": null, "transition_levels": [{"charges": "+1/0", "above_valence_band_eV": null, "below_conduction_band_eV": null}, {"charges": "0/-1", "above_valence_band_eV": null, "below_conduction_band_eV": null}], "formation_energy_with_fermi_level_at_valence_band_top_eV": {"+1": -2.7, "0": null, "-1": 7.56}, "formation_energy_with_fermi_level_in_mid_gap_eV": 0.6, "growth_for_these_energies": {"favours_the_defect": "most", "chemical_potentials_from_elements_at_0_K_eV": {"P": -0.03, "Si": -1.43}, "in_equilibrium_with": ["solid SiO₂ from the Materials Project", "solid BaP₁₀ from the Materials Project", "solid Ba₃(PO₄)₂ from the Materials Project"]}, "unpaired_electrons": {"+1": 0, "0": 1, "-1": 0}}, "ground_state": {"method": "r²SCAN", "program": "our DFT code", "energy_above_hull_meV_per_atom": 0, "magnetic_order": "none"}, "notes_on_the_results": {"notes": ["Aligned by the mean electrostatic potential, HSE06's valence-band top lies 0.82 eV below r²SCAN's, and its conduction-band bottom 0.31 eV above r²SCAN's, whose gap is 5.47 eV with the supercell's settings. Unless it is said below, a deep level stays put while those edges move, so its depth changes by that edge's shift.", "The charges' crossing (+1/−1) lies 5.13 eV above the valence-band top.", "At a charge of +1, it has 4 O at 1.49 to 1.55 Å, where Si had 4 O at 1.58 to 1.64 Å. At a charge of −1, it has 3 O at 1.54 to 1.67 Å, where Si had 4 O at 1.58 to 1.64 Å (of which 1 O is now 3.24 Å away), and lies 1.3 Å off the site. At a charge of 0 the defect has the localised electron. 31% of its orbital is on one P, with 53% in all on two O nearby. The P's 4 bonds to O, of 1.49 to 1.55 Å, lengthen by between 0.06 and 0.22 Å. The P moves 0.27 Å relative to those neighbours.", "The following capture's numbers are only for information, and aren't settled, since the energy of one of its two charges isn't. At a charge of 0 the defect can capture a hole from the valence-band top, which frees 4.97 eV. The atoms then move, by 4.2 amu^½ Å in mass-weighted distance, and give 3.34 eV to phonons, so the emission peaks at 1.64 eV. Of that relaxation, 0.38 eV is the correction for the cell's size, mostly for the ions' polarisation beyond it. The motion and its forces are only those within the cell. By the forces that set off that motion, the phonons' mean energy is 63 meV, and so the Huang–Rhys factor is 53. That makes the band 1.08 eV wide at half its height in the cold, and 1.18 eV at 300 K. The two states' parabolas cross 0.20 eV up, which is the classical barrier to capture without light. Any error in HSE06's gap passes into these energies.", "At a charge of 0 the electron is loosely trapped. In our tests such ones came out up to 1.1 eV deeper than in HSE06, so that charge's energy and levels aren't settled.", "These numbers aren't settled, and are only for information. The charges that came out stable are +1, 0 and −1. With the Fermi level at the valence-band top, the formation energy came out at 2.27 eV at a charge of 0. A localised carrier's energy is from an orbital of the distorted cell without it, and moves with its band edge from r²SCAN to HSE06. Counted from the valence-band top, the runs put the level (+1/0) at 4.97 eV and the level (0/−1) at 5.29 eV.", "O₂ is taken as no richer than at 1000 K and 1 bar, and all else is at 0 K. With the Fermi level less than 2.70 eV above the valence-band top its energy is below zero, so it would form until it had pushed the Fermi level back.", "Only the nearest neighbours are listed, so longer bonds may be left out. HSE06 often makes so wide a gap too narrow, by a few tenths of an eV or, in the widest, by over 2 eV, so levels may lie further from one edge or both than is given, and one just inside the true gap may be missed. The edges' error also passes into the formation energies of charged states, and of those with a shallow or localised carrier."]}, "run_times": {"this_property": ["Our DFT code, r²SCAN single point (32 atoms, 24 k-points): 16 s on 4 vCPUs (AMD EPYC).", "Our DFT code, HSE06 single point with band energies (32 atoms, 18 k-points, bands at 1 k-point): 2.4 min on 16 vCPUs (AMD EPYC).", "Our DFT code, r²SCAN single point with band energies (32 atoms, 48 k-points, bands at 4 k-points): 11 s on 16 vCPUs (AMD EPYC).", "Our DFT code, r²SCAN DFPT Γ-point phonons, permittivity and Born charges with their ground state (32 atoms, 24 k-points, further k-points of its own for the field's response): 73 s on 16 vCPUs (AMD EPYC).", "pydefect, finite-size charge corrections, 15 runs: 2 to 6 s each on 4 vCPUs, summing to 51 s.", "Its runs, timed or not, include those on the perfect crystal, and any on an element, but not those behind its hull of competing phases."]}}